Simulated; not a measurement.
{"formula": "CdSnAsP", "space_group": "R3m", "property": "lattice thermal conductivity", "of": {"temperature_K": 300}, "method": {"name": "the phonons' Boltzmann equation with three-phonon, four-phonon and isotope scattering but none by electrons, and wave-like tunnelling between branches, on forces from r²SCAN+rVV10", "program": "The DFT code, phono3py 4.13 and FourPhonon 1.3, with our own scripts for the force constants", "known_error": "In our test of r²SCAN near 300 K on 44 crystals that are bonded in three dimensions, it lay typically 13% above single crystals' measured values and 50% above polycrystals', and one in ten was off by a factor of 2. None of those was a metal or a magnet, or held hydrogen."}, "notes": ["As and P are ordered here on sites with like surroundings, over which a real sample may mix them at random. The conductivity is the ordered model's. Scattering by disorder is left out, so the disordered alloy's may be several times lower, above all where it mixes unlike masses.", "The conductivity is a mean over directions, for the perfect lattice as it is at 0 K, whether or not that survives to this temperature.", "The force constants were fitted to the forces in 150 randomly displaced supercells, without the long-range forces of Born charges, which need a gap.", "The strongest bonds set the cubic forces' share, which says little of a loosely held atom.", "The carriers' medians are weighted by the heat that each mode carries, and that of the free path needn't be the product of the other two. These medians follow whichever modes still carry the heat, so more scattering can raise them.", "Branches are counted from the lowest at each wavevector.", "The phonons' mesh has 3,249 wavevectors, and a listed mode's share of the heat is that of all its equivalent wavevectors together. The modes nearest Γ also stand for the longer waves that the mesh misses, so their shares, and those of the lowest frequencies, depend on the mesh. The four-phonon rates are sampled at random, so the lifetime and share of a mode that is scattered mostly that way can be far off.", "The grains' walls are taken to scatter every phonon. The values by axis within one grain include tunnelling.", "The heat capacity and the diffusivity too are the vibrations' alone.", "The supercells' electrons are smeared by 0.2 eV, which weakens any anomaly that comes from the Fermi surface.", "Wavevectors q are in the reciprocal axes of the conventional cell.", "The values leave out spin–orbit coupling."], "caution": "Some of these results are doubtful; see the notes after them.", "structure": {"cell": {"a": 4.238, "c": 20.658}, "sites": [["Cd", "3a", 0, 0, 0], ["Sn", "3a", 0, 0, 0.4784], ["As", "3a", 0, 0, 0.8662], ["P", "3a", 0, 0, 0.3597]], "relaxed_in": "r²SCAN+rVV10", "starting_structure": "a calculated one from the Alexandria database"}, "values": {"conductivity_W_per_m_K": 9.9, "conductivity_by_axis_W_per_m_K": {"a": 12, "b": 12, "c": 6.9}, "isotopically_pure_conductivity_W_per_m_K": 10, "conductivity_in_100_nm_grains_W_per_m_K": 4.4, "conductivity_by_axis_within_one_100_nm_grain_W_per_m_K": {"a": 5.3, "b": 5.3, "c": 2.8}, "frequency_below_which_heat_is_carried_in_100_nm_grains_cm-1": {"50%": 48, "90%": 104}, "percent_of_heat_by_the_lowest_three_branches_in_100_nm_grains": 62, "lattice_thermal_diffusivity_mm2_per_s": 6.9, "isochoric_heat_capacity_MJ_per_m3_K": 1.44, "heat_carriers": {"median_free_path_nm": 180, "median_speed_km_per_s": 2.0, "median_lifetime_ps": 95, "percent_of_heat_capacity_that_carries_half_the_heat": 1.0}, "frequency_below_which_heat_is_carried_cm-1": {"50%": 35, "90%": 79}, "percent_of_heat_by_frequency_cm-1": {"0 to 20": 16, "20 to 40": 44, "40 to 60": 22, "60 to 80": 8, "80 to 100": 5, "100 to 120": 2, "over 120": 3}, "percent_of_heat_by_branch": {"1": 26, "2": 30, "3": 24, "4": 10, "5": 8, "6": 1, "7 to 12": 1}, "modes_that_carry_the_most_heat": [{"branch": 3, "at": "q = (1/19, 0, 0)", "equivalent_wavevectors": 6, "frequency_cm-1": 21, "speed_km_per_s": 4.3, "lifetime_ps": 190, "percent_of_heat": 4.4}, {"branch": 3, "at": "q = (1/19, 1/19, 1/3)", "equivalent_wavevectors": 12, "frequency_cm-1": 39, "speed_km_per_s": 3.7, "lifetime_ps": 110, "percent_of_heat": 2.9}, {"branch": 3, "at": "q = (1/19, 1/19, 0)", "equivalent_wavevectors": 6, "frequency_cm-1": 35, "speed_km_per_s": 4.0, "lifetime_ps": 180, "percent_of_heat": 2.8}, {"branch": 1, "at": "q = (1/19, 0, 0)", "equivalent_wavevectors": 6, "frequency_cm-1": 9, "speed_km_per_s": 2.0, "lifetime_ps": 570, "percent_of_heat": 2.6}, {"branch": 3, "at": "q = (0, 1/19, 1/3)", "equivalent_wavevectors": 6, "frequency_cm-1": 29, "speed_km_per_s": 3.8, "lifetime_ps": 130, "percent_of_heat": 2.3}, {"branch": 3, "at": "q = (1/19, 0, 1/3)", "equivalent_wavevectors": 6, "frequency_cm-1": 28, "speed_km_per_s": 3.8, "lifetime_ps": 130, "percent_of_heat": 2.1}, {"branch": 3, "at": "q = (2/19, 0, 0)", "equivalent_wavevectors": 6, "frequency_cm-1": 41, "speed_km_per_s": 4.1, "lifetime_ps": 130, "percent_of_heat": 2.0}, {"branch": 2, "at": "q = (1/19, 0, 0)", "equivalent_wavevectors": 6, "frequency_cm-1": 10, "speed_km_per_s": 2.2, "lifetime_ps": 330, "percent_of_heat": 1.9}], "heat_capacity_weighted_anharmonic_linewidth_percent_of_frequency": 1.1, "cubic_forces_at_classical_thermal_displacements_percent_of_harmonic": 18, "four_phonon_percent_of_heat_carrying_phonons_scattering": 25, "tunnelling_percent_of_conductivity": 0}, "ground_state": {"method": "r²SCAN+rVV10", "program": "dft", "energy_above_hull_meV_per_atom": 48, "magnetic_order": "none"}, "notes_on_the_results": {"notes": ["In r²SCAN+rVV10 the crystal has no gap, or one of under 0.1 eV. Heat that electrons carry, which is most of a good metal's, is left out, and so is their scattering of phonons. In our test, InAs, InSb and black phosphorus, whose calculated gaps are under 0.1 eV, came within 13% of their measured conductivities. Cu, TiC and θ-TaN came within 15% of the lattice's part in published calculations that have that scattering, but W was 4 times as high. Al was about 2 to 3.5 times as high as published even without it. TiN, HfN, TaC and NbC, which were checked for their high values, were 4 to 9 times as high as published lattice parts.", "The conductivity would be 44% higher without four-phonon scattering, and 2% lower in the relaxation-time approximation.", "Our own correction for the longest sound waves, which phono3py's mesh samples poorly, gives 10% of the conductivity.", "By the fitted force constants, the lowest optical mode at Γ is 46 cm⁻¹, moving the atoms mostly perpendicular to c, with 48% of its kinetic energy on Cd, 26% on Sn and 16% on As; and the lowest mode of the waves that double the cell, at q = (0, 0, 3/2), is 28 cm⁻¹, moving the atoms mostly perpendicular to c, with 37% of its kinetic energy on Sn, 35% on Cd and 19% on As. Under 40 cm⁻¹ the fit can be off by tens of cm⁻¹, and can hide a weak instability. A mode can be low because its atoms are heavy, so these shares needn't show which atom is held most loosely.", "A separate calculation of its harmonic spectrum, by frozen waves, found no imaginary mode at its own wavevectors.", "The remaining notes are on the crystal's structure and ground state.", "Another structure of this formula, one from OQMD in space group Cc, lies 46 meV per atom below the crystal.", "The ground state's bands, in r²SCAN+rVV10, touch or overlap only slightly, and that functional can close a real gap."]}, "run_times": {"this_property": ["Drawing of randomly displaced supercells: 1 s on 4 vCPUs (Intel Xeon).", "r²SCAN+rVV10 single point, 150 runs: from 7 s (16 atoms, 36 k-points) to 47 s (32 atoms, 60 k-points) on 16 vCPUs (AMD EPYC), summing to 41 min.", "r²SCAN+rVV10 single point, 4 runs (16 atoms, 3×3×3 k-mesh): 17 to 18 s each on 4 vCPUs (AMD EPYC), summing to 69 s.", "phono3py and FourPhonon, phonon Boltzmann transport with three-phonon scattering and randomly sampled four-phonon processes, after a fit of force constants to given forces (4 atoms, 3,249 three-phonon q-points): 2.0 min on 16 vCPUs (AMD EPYC).", "Together these used 12 vCPU-hours."]}}